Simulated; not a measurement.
{"formula": "Ba3Zn4Si2", "space_group": "C2/m", "property": "surface energy and work function", "of": {"face": "(0 0 1)", "termination": "Zn, with Ba at 0.39 Å beneath it as cut"}, "method": {"name": "r²SCAN on a slab", "program": "dft", "known_error": "In our r²SCAN tests on four faces of Fe and Ni, work functions were 0.25 to 1.0 eV too low, and Fe's mean surface energy matched measurement; other magnets' are untested."}, "notes": ["The slab was started in the crystal's magnetic order, and no other was tried at the face.", "The surface stress is rough: in our test on one face of a metal, it went from 0.8 to 1.9 N/m with the mesh and the thickness.", "The cut breaks 14.8 Ba–Zn (3.49 Å), 7.4 Ba–Si (3.48 Å) and 3.7 Zn–Zn (2.75 Å) bonds per nm², for the two new faces together.", "The slab is bare and stoichiometric. A learned potential (PET-OMat) chose its cut and starting positions, from which r²SCAN relaxed it. A reconstruction may have been missed, and no other thickness was tried."], "caution": "The crystal's structure or ground state is in some doubt; see the notes after the results.", "values": {"surface_energy_J_per_m2": 0.57, "work_function_eV": 2.5, "tensile_surface_stress_averaged_over_directions_N_per_m": 0.3, "outer_atoms_move_out_from_slab_middle_A": {"Zn": -0.32}}, "structure": {"cell": {"a": 12.464, "b": 4.342, "c": 9.163, "beta": 96}, "sites": [["Ba", "2a", 0, 0, 0], ["Ba", "4i", 0.3377, 0, 0.3395], ["Zn", "4i", 0.0595, 0, 0.3818], ["Zn", "4i", 0.2791, 0, 0.9341], ["Si", "4i", 0.3867, 0, 0.7201]], "relaxed_in": "r²SCAN", "starting_structure": "a calculated one from the Alexandria database", "slab": {"atoms": 18, "thickness_A": 18.2, "surface_cell": {"a": 4.34, "b": 6.6, "gamma": 109.2}}}, "ground_state": {"method": "r²SCAN", "program": "dft", "energy_above_hull_meV_per_atom": 30, "magnetic_order": "ferromagnetic", "kind_of_order_is_decided_in_this_method": false}, "notes_on_the_results": {"notes": ["The remaining notes are on the crystal's structure and ground state.", "The magnetic order is undecided, since the lowest states are too close to rank with confidence. DFT often gives a metal weak moments that the real one lacks, so this one's may not be real."]}, "run_times": {"this_property": ["The learned potential PET-OMat, first guess at the structure, which DFT may not use (9 atoms): 9 s on 4 vCPUs (AMD EPYC).", "The learned potential PET-OMat, screening and relaxations of candidate slabs, 3 runs (at most 96 atoms): from 47 s (1 face) to 2.1 min (15 faces) on 16 vCPUs, summing to 3.8 min.", "r²SCAN relaxation in a fixed cell, 6 runs (spin-polarised, cell with vacuum): from 2.5 min (18 atoms, 36 k-points, 5 steps) to 6.2 min (36 atoms, 18 k-points, 5 steps) on 16 vCPUs (Intel Xeon), summing to 25 min.", "r²SCAN single point, 11 runs (spin-polarised): from 50 s (9 atoms, 858 k-points) to 24 min (36 atoms, 39 k-points, cell with vacuum) on 16 vCPUs, summing to 61 min.", "Together these used 24 vCPU-hours.", "These runs were for 6 cuts of its faces together."]}}